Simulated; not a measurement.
{"formula": "Mg2Rh3P", "space_group": "R-3m", "property": "optical response and colour of a metal", "method": {"name": "r²SCAN", "program": "dft", "known_error": "In our tests on 21 metals, its reflectance near 633 nm missed the measured one by 4 percentage points in the median, but by 19 to 28 in copper, TiN and AuAl₂, and in an earlier test by 38 in VN."}, "notes": ["The spectrum is that of independent particles, without local fields or spin–orbit coupling. The free electrons' damping isn't calculated, but taken as 0.1 eV. The transitions between bands are smeared by 0.1 eV, and their lifetimes, which would smooth peaks and dips, are left out.", "A reflectance is a flat surface's at normal incidence, and the colour is that of its mirror reflection in daylight. They and ε are means over polarisations. The film is free-standing and has that mean ε, and the sunlight is AM1.5G. The sphere is far smaller than the wavelength, and a value for a range is a mean over photon energy.", "The lowest plasmon is taken as the first energy at which ε₁ rises through zero with an ε₂ under 2, or under 5 if that zero is sharp. The strongest peak of energy loss can lie far higher. Over 8 eV ε₁ often grazes zero, so the plasmon can be many eV wide, and another zero could have counted. Its energy hasn't been tested against measurement."], "values": {"unscreened_plasma_energy_of_free_electrons_eV": 3.98, "least_unscreened_plasma_energy_over_polarisations_eV": 3.05, "polarisation_of_plasmon_and_onset": "along c", "lowest_plasmon_eV": 15.37, "interband_onset_eV": null, "reflectance_percent": {"450 nm": 58, "550 nm": 63, "633 nm": 58, "650 nm": 58}, "permittivity_at_633_nm": {"ε1": -0.22, "ε2": 26}, "interband_ε2": {"0.5 eV": 55, "0.75 eV": 43, "1 eV": 32, "1.25 eV": 24, "1.5 eV": 23, "2 eV": 26, "3 eV": 11, "5 eV": 5.4}, "plasmonic_quality_−ε1/ε2_at_633_nm": 0.01, "colour_CIELAB": {"L*": 83, "a*": -4, "b*": 3, "C*": 5}, "sunlight_absorbed_by_an_opaque_piece_percent": 40, "daylight_through_a_10_nm_film_percent": 18, "width_of_hyperbolic_range_eV": 0.0, "absorption_of_a_small_sphere_in_water_um2_per_um3": {"400 to 700 nm": 15, "700 to 1350 nm": 4.9}, "mean_interband_ε2_from_800_to_2500_nm": 33}, "structure": {"cell": {"a": 5.375, "c": 10.75}, "sites": [["Mg", "6c", 0, 0, 0.3736], ["Rh", "9d", 0.5, 0, 0.5], ["P", "3a", 0, 0, 0]], "relaxed_in": "r²SCAN", "starting_structure": "a calculated one from the Alexandria database"}, "ground_state": {"method": "r²SCAN", "program": "dft", "energy_above_hull_meV_per_atom": 47, "magnetic_order": "none"}, "notes_on_the_results": {"notes": ["The free electrons' plasma energy is 3.98 eV (3.0 across c and 5.4 along c). The plasmon is given for light polarised along c, where the crystal conducts best. That polarisation's ε₁ first rises through zero at 5.35 eV, but with an ε₂ of 3.8 that is too damped to count as a plasmon. With such a loss a zero counts only if its width is under a fifth of its energy, and this one's width is 1.18 eV. The lowest zero that is sharp, or has little loss, is the plasmon at 15.37 eV.", "Up to 8 eV, the mean ε₂ of the transitions between bands has a local peak of 6.3 at 6.4 eV. For light polarised along c, the ε₂ of the transitions between bands is already over 1 at 0.3 eV, the lowest energy that is looked at, so no onset is given. A clear window, in which it stays under 1 just above the plasmon, is looked for only where the plasmon lies under 5 eV.", "At 633 nm, by axis, ε is 4.6 + 25i across c and −9.8 + 30i along c. Depending on the polarisation, it reflects 54% across c and 66% along c, a contrast of 12 points.", "The absorption of a small sphere of it in water has no strong, clear peak between 0.5 and 5 eV, but rises to 87 μm² per μm³ by 5 eV. The sphere's plasmon needs ε₁ near −3.5 and a small ε₂.", "From 0.67 eV to 2.16 eV, ε₁ is negative for one polarisation and positive for another, and that is the widest of several such stretches. But to count as hyperbolic it has to be larger in size than ε₂ in both, and no such range is 0.05 eV wide. Within that stretch it comes nearest at 1.52 eV, where ε is 7.7 + 22i across c and −9.3 + 27i along c."]}, "run_times": {"this_property": ["r²SCAN single point with independent-particle optics (6 atoms, 676 k-points, 338-point k-mesh for the optics, 82 bands, k·p interpolation between the k-points): 46 s on 4 vCPUs (AMD EPYC)."]}}